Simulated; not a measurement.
{"formula": "Sr3TeSe2", "space_group": "P-3m1", "property": "lattice thermal conductivity", "of": {"temperature_K": 300}, "method": {"name": "the phonons' Boltzmann equation with three-phonon, four-phonon and isotope scattering, and wave-like tunnelling between branches, on forces from r²SCAN+rVV10", "program": "The DFT code, phono3py 4.13 and FourPhonon 1.3, with our own scripts for the force constants", "known_error": "In our test of r²SCAN near 300 K on 44 crystals that are bonded in three dimensions, it lay typically 13% above single crystals' measured values and 50% above polycrystals', and one in ten was off by a factor of 2."}, "notes": ["Te and Se are ordered here on sites with like surroundings, over which a real sample may mix them at random. The conductivity is the ordered model's. Scattering by disorder is left out, so the disordered alloy's may be several times lower, above all where it mixes unlike masses.", "The conductivity is a mean over directions, for the perfect lattice as it is at 0 K, whether or not that survives to this temperature.", "The force constants were fitted to the forces in 124 randomly displaced supercells, with Born charges found by perturbation theory with r²SCAN.", "The strongest bonds set the cubic forces' share, which says little of a loosely held atom.", "The carriers' medians are weighted by the heat that each mode carries, and that of the free path needn't be the product of the other two. These medians follow whichever modes still carry the heat, so more scattering can raise them.", "Branches are counted from the lowest at each wavevector.", "The phonons' mesh has 2,023 wavevectors, and a listed mode's share of the heat is that of all its equivalent wavevectors together. The modes nearest Γ also stand for the longer waves that the mesh misses, so their shares, and those of the lowest frequencies, depend on the mesh. The four-phonon rates are sampled at random, so the lifetime and share of a mode that is scattered mostly that way can be far off.", "Tunnelling between branches is in the conductivity, and is left out of the shares of the heat and of the medians.", "The grains' walls are taken to scatter every phonon. The values by axis within one grain include tunnelling.", "An element's sites are numbered in the order in which the structure lists them.", "Wavevectors q are in the reciprocal axes of the conventional cell.", "The values leave out spin–orbit coupling.", "The remaining notes are on the crystal's structure and ground state.", "The gap in r²SCAN+rVV10 is typically 20 to 30% too narrow, by our tests.", "With spin–orbit coupling a gap in r²SCAN+rVV10 is usually too narrow, so it needn't be nearer the real one than the gap without."], "structure": {"cell": {"a": 4.51, "c": 11.07}, "sites": [["Sr", "1a", 0, 0, 0], ["Sr", "2d", "1/3", "2/3", 0.3195], ["Te", "1b", 0, 0, 0.5], ["Se", "2d", "1/3", "2/3", 0.8403]], "relaxed_in": "r²SCAN+rVV10", "starting_structure": "a calculated one from the Open Quantum Materials Database"}, "values": {"conductivity_W_per_m_K": 8.1, "conductivity_by_axis_W_per_m_K": {"a": 8.0, "b": 8.0, "c": 8.3}, "isotopically_pure_conductivity_W_per_m_K": 8.5, "conductivity_in_100_nm_grains_W_per_m_K": 5.7, "conductivity_by_axis_within_one_100_nm_grain_W_per_m_K": {"a": 5.8, "b": 5.8, "c": 5.6}, "frequency_below_which_heat_is_carried_in_100_nm_grains_cm-1": {"50%": 77, "90%": 122}, "percent_of_heat_by_the_lowest_three_branches_in_100_nm_grains": 40, "lattice_thermal_diffusivity_mm2_per_s": 6.5, "isochoric_heat_capacity_MJ_per_m3_K": 1.24, "heat_carriers": {"median_free_path_nm": 28, "median_speed_km_per_s": 1.9, "median_lifetime_ps": 14, "percent_of_heat_capacity_that_carries_half_the_heat": 6.7}, "frequency_below_which_heat_is_carried_cm-1": {"50%": 67, "90%": 117}, "percent_of_heat_by_frequency_cm-1": {"0 to 20": 9, "20 to 40": 16, "40 to 60": 18, "60 to 80": 19, "80 to 100": 17, "100 to 120": 13, "120 to 140": 5, "over 140": 3}, "percent_of_heat_by_branch": {"1": 21, "2": 15, "3": 14, "4": 8, "5": 10, "6": 8, "7 to 18": 24}, "modes_that_carry_the_most_heat": [{"branch": 2, "at": "q = (1/17, 0, 1/7)", "equivalent_wavevectors": 6, "frequency_cm-1": 14, "speed_km_per_s": 2.0, "lifetime_ps": 340, "percent_of_heat": 1.9}, {"branch": 1, "at": "q = (1/17, 0, 1/7)", "equivalent_wavevectors": 6, "frequency_cm-1": 14, "speed_km_per_s": 2.0, "lifetime_ps": 330, "percent_of_heat": 1.8}, {"branch": 1, "at": "q = (1/17, 1/17, 0)", "equivalent_wavevectors": 6, "frequency_cm-1": 18, "speed_km_per_s": 2.1, "lifetime_ps": 280, "percent_of_heat": 1.4}, {"branch": 3, "at": "q = (0, 0, 1/7)", "equivalent_wavevectors": 2, "frequency_cm-1": 17, "speed_km_per_s": 3.9, "lifetime_ps": 190, "percent_of_heat": 1.3}, {"branch": 3, "at": "q = (1/17, 0, 0)", "equivalent_wavevectors": 6, "frequency_cm-1": 21, "speed_km_per_s": 4.3, "lifetime_ps": 33, "percent_of_heat": 1.0}, {"branch": 1, "at": "q = (2/17, 1/17, 1/7)", "equivalent_wavevectors": 12, "frequency_cm-1": 28, "speed_km_per_s": 1.9, "lifetime_ps": 110, "percent_of_heat": 0.8}, {"branch": 3, "at": "q = (0, 1/17, 1/7)", "equivalent_wavevectors": 6, "frequency_cm-1": 27, "speed_km_per_s": 4.0, "lifetime_ps": 37, "percent_of_heat": 0.8}, {"branch": 1, "at": "q = (1/17, 1/17, 2/7)", "equivalent_wavevectors": 12, "frequency_cm-1": 25, "speed_km_per_s": 2.0, "lifetime_ps": 92, "percent_of_heat": 0.7}], "heat_capacity_weighted_anharmonic_linewidth_percent_of_frequency": 0.77, "cubic_forces_at_classical_thermal_displacements_percent_of_harmonic": 20, "four_phonon_percent_of_heat_carrying_phonons_scattering": 16, "tunnelling_percent_of_conductivity": 2}, "ground_state": {"method": "r²SCAN+rVV10", "program": "dft", "energy_above_hull_meV_per_atom": 15, "magnetic_order": "none"}, "notes_on_the_results": {"notes": ["The conductivity would be 30% higher without four-phonon scattering, and 7% lower in the relaxation-time approximation.", "Our own correction for the longest sound waves, which phono3py's mesh samples poorly, gives 4% of the conductivity.", "By the fitted force constants, the lowest optical mode at Γ is 73 cm⁻¹, moving the atoms mostly perpendicular to c, with 47% of its kinetic energy on Sr (38% on Sr1), 37% on Te and 16% on Se; and the lowest mode of the waves that double the cell, at A, is 39 cm⁻¹, moving the atoms mostly perpendicular to c, with 45% of its kinetic energy on Te, 44% on Sr (44% on Sr2) and 11% on Se. Under 40 cm⁻¹ the fit can be off by tens of cm⁻¹, and can hide a weak instability. A mode can be low because its atoms are heavy, so these shares needn't show which atom is held most loosely.", "A separate calculation of its harmonic spectrum, by frozen waves, found no imaginary mode at its own wavevectors."]}, "run_times": {"this_property": ["Drawing of randomly displaced supercells: 1 s on 4 vCPUs (AMD EPYC).", "r²SCAN+rVV10 single point, 86 runs: from 8 s (24 atoms, 12 k-points) to 19 s (30 atoms, 20 k-points) on 16 vCPUs, summing to 16 min.", "r²SCAN+rVV10 single point, 42 runs: from 16 s (18 atoms, 16 k-points) to 23 s (18 atoms, 18 k-points) on 4 vCPUs (AMD EPYC), summing to 14 min.", "r²SCAN DFPT permittivity and Born charges with their ground state (6 atoms, 72 k-points, further k-points of its own for the field's response): 45 s on 4 vCPUs (AMD EPYC).", "phono3py and FourPhonon, phonon Boltzmann transport with three-phonon scattering and randomly sampled four-phonon processes, after a fit of force constants to given forces (6 atoms, 2,023 three-phonon q-points): 2.8 min on 16 vCPUs (Intel Xeon).", "Together these used 6.0 vCPU-hours."]}}